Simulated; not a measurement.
{"formula": "TmAgSe2", "space_group": "P2_12_12_1", "property": "refractive index and optical absorption", "method": {"name": "r²SCAN by independent particles, moved to HSE06's gap, without excitons, local fields, phonons or spin–orbit coupling", "program": "our DFT code"}, "notes": ["The 4f electrons of Tm are held in the core, so every transition from or to them is missing, and the real crystal can absorb light below these onsets.", "The onsets share the error of HSE06's gap. In our tests on 80 compounds of Cu or Ag, HSE06 missed the measured gap by 0.35 eV on average, and was usually too narrow.", "The remaining notes are on the crystal's structure and ground state.", "Tm is calculated as trivalent, with its 4f electrons held in the core, so their moment and levels are left out. Its PAW file is pslibrary's, regenerated with an added f projector that was set by agreement with VASP.", "Tm's empty 4f level may really lie below the conduction band, and narrow the gap.", "r²SCAN puts Cu's and Ag's filled d levels too high, so such a compound's gap is typically 0.6 to 1.1 eV too narrow, and can close."], "caution": "Some of these results are doubtful; see the notes after them.", "values": {"refractive_index_at_long_wavelengths": 2.7, "electronic_permittivity": 7.3, "refractive_index_at_589_nm": 2.97, "refractive_index_at_589_nm_by_polarisation": {"along a": 2.91, "along b": 3.02, "along c": 2.99}, "birefringence_at_long_wavelengths": 0.096, "birefringence_at_589_nm": 0.108, "abbe_number": null, "onset_of_direct_absorption_at_1_per_μm_eV": 2.72, "onset_above_band_gap_eV": 0.67, "onset_of_direct_absorption_at_10_per_μm_eV": 3.06, "direct_absorption_at_589_nm_per_μm": 0.043, "efficiency_of_an_ideal_solar_cell_0.5_μm_thick_by_direct_absorption_percent": 9.0}, "structure": {"cell": {"a": 4.169, "b": 6.803, "c": 13.614}, "sites": [["Ag", "4a", 0.0122, 0.208, 0.3761], ["Tm", "4a", 0.2275, 0.7098, 0.3715], ["Se", "4a", 0.2271, 0.585, 0.7258], ["Se", "4a", 0.2324, 0.9846, 0.5276]], "relaxed_in": "r²SCAN", "starting_structure": "a calculated one from the Materials Project"}, "ground_state": {"method": "r²SCAN", "program": "our DFT code", "energy_above_hull_meV_per_atom": 5, "magnetic_order_without_4f_moments": "none"}, "notes_on_the_results": {"notes": ["Every transition is moved up by 0.44 eV, which makes the least direct gap 2.05 eV, as in HSE06. That is also its band gap.", "The transition across r²SCAN's least direct gap, at Γ, is weak: its Kane energy 2|p|²/m is 0.07 eV, as a mean over polarisations (0.00 along a, 0.11 along b and 0.09 along c). That is summed over the 2 transitions within about 0.03 eV of the lowest. The first transition at that point whose mean Kane energy is 1 eV or more lies 0.72 eV higher.", "Direct absorption that is under 1 per μm, but can still matter in a thick piece, begins at the least direct gap of 2.05 eV.", "Some polarisation reaches 1 per μm at 2.53 eV, and at 2.79 eV all of them do, a spread of 0.26 eV. By axis, it is first reached at 2.53 eV along a, 2.78 eV along b and 2.79 eV along c.", "Up to 9 eV, the mean ε₂, smoothed, has a peak of 11 at 3.9 eV.", "Light of 589 nm lies above the direct gap, so the index there is the real part of a complex one, which we haven't tested and which can change fast with the wavelength. The mean index rises by 0.2828 from 656 to 486 nm, for an Abbe number of 7.0, which doesn't count, since the crystal absorbs at or near those wavelengths.", "Sunlight (AM1.5G) offers 13.5 mA/cm² above the band gap of 2.05 eV, of which a film 500 nm thick on a mirror, with no reflection at its front, absorbs 5.6. With only the radiative loss of a perfect absorber with that gap, a film's efficiency would be 9.0%.", "The remaining notes are on the crystal's structure and ground state.", "The crystal lies 5 meV per atom above another structure of this formula, one built by analogy with a form of TmAgTe₂, in space group P-42_1m."], "on_the_method": {"known_error": "We have no test with 4f electrons held in the core, and in our tests on 54 other crystals with direct gaps over 1.2 eV, it missed the refractive index measured below the gap by 3% on average."}}, "run_times": {"this_property": ["Our DFT code, HSE06 single point with band energies (16 atoms, 24 k-points, bands at 5 k-points): 5.4 min on 16 vCPUs (AMD EPYC).", "Our DFT code, r²SCAN single point with independent-particle optics, 2 runs (16 atoms, 40 k-points): 54 s (1 k-point for the optics, 48 empty bands) and 16 min (91 empty bands) on 4 vCPUs (AMD EPYC).", "Together these used 2.5 vCPU-hours."]}}